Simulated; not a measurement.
{"formula": "Mg17GaAl11", "space_group": "Cm", "property": "Bader charges", "method": {"name": "r²SCAN, with Bader's analysis of the density", "program": "our DFT code", "known_error": "In our tests on over 100 crystals, our DFT code's and VASP's mean charges of an element differed by 0.01 e in the median, and by about 0.3 e at most, in perchlorates, where our DFT code's match a calculation with all the electrons."}, "notes": ["Sites are numbered by element in the order of the structure's list, and are given only where an element's atoms differ by 0.05 e or more.", "A Bader charge is not an oxidation state: in a salt it's usually smaller, and in an alloy it also counts how the atoms share the space.", "Our own script averages the atoms' charges, and gives any maximum of the density on a bond between two like atoms of a non-metal or metalloid to those atoms.", "Electrons between the atoms, as in an electride, count as an atom's unless the density has a maximum there."], "structure": {"cell": {"a": 10.451, "b": 14.769, "c": 9.056, "beta": 125.29}, "sites": [["Mg", "2a", 0, 0, 0], ["Mg", "2a", 0.0004, 0, 0.3446], ["Mg", "2a", 0.3174, 0, 0.0594], ["Mg", "2a", 0.3433, 0, 0.6863], ["Mg", "2a", 0.6037, 0, 0.6332], ["Mg", "4b", 0.0153, 0.3015, 0.6621], ["Mg", "4b", 0.0412, 0.3563, 0.3464], ["Mg", "4b", 0.1993, 0.1989, 0.0291], ["Mg", "4b", 0.3276, 0.327, 0.3456], ["Mg", "4b", 0.3423, 0.3421, 0.7424], ["Mg", "4b", 0.4453, 0.1572, 0.9481], ["Ga", "2a", 0.6307, 0, 0.1636], ["Al", "2a", 0.8127, 0, 0.5235], ["Al", "4b", 0.0927, 0.0927, 0.7114], ["Al", "4b", 0.1841, 0.1833, 0.531], ["Al", "4b", 0.2262, 0.4075, 0.9795], ["Al", "4b", 0.2764, 0.0907, 0.3443], ["Al", "4b", 0.4979, 0.3164, 0.1597]], "relaxed_in": "r²SCAN", "starting_structure": "a calculated one from the Materials Project"}, "values": {"mean_charges_e": {"Mg": 1.36, "Ga": -2.25, "Al": -1.91}, "charges_of_unlike_sites_e": {"Mg1": 1.36, "Mg2": 1.49, "Mg3": 1.36, "Mg4": 1.36, "Mg5": 1.36, "Mg6": 1.36, "Mg7": 1.34, "Mg8": 1.36, "Mg9": 1.36, "Mg10": 1.35, "Mg11": 1.36, "Al1": -1.71, "Al2": -1.95, "Al3": -1.95, "Al4": -1.83, "Al5": -1.97, "Al6": -1.93}, "mean_basin_volumes_Å3": {"Mg": 8.3, "Ga": 36.1, "Al": 35.7}}, "ground_state": {"method": "r²SCAN", "program": "our DFT code", "energy_above_hull_meV_per_atom": 5, "magnetic_order": "none"}, "run_times": {"this_property": ["Our DFT code, r²SCAN single point with Bader charges (29 atoms, 180 k-points): 49 s on 16 vCPUs (AMD EPYC)."]}}